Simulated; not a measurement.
{"formula": "PdH2I8", "space_group": "P-1", "property": "Bader charges", "method": {"name": "r²SCAN+rVV10, with Bader's analysis of the density", "program": "our DFT code", "known_error": "In our tests on over 100 crystals, our DFT code's and VASP's mean charges of an element differed by 0.01 e in the median, and by about 0.3 e at most, in perchlorates, where our DFT code's match a calculation with all the electrons."}, "notes": ["Sites are numbered by element in the order of the structure's list, and are given only where an element's atoms differ by 0.05 e or more.", "A Bader charge is not an oxidation state: in a salt it's usually smaller, and in an alloy it also counts how the atoms share the space.", "Our own script averages the atoms' charges, and gives any maximum of the density on a bond between two like atoms of a non-metal or metalloid to those atoms.", "The values leave out spin–orbit coupling.", "The remaining notes are on the crystal's structure and ground state.", "In our tests on compounds of Rh, Ir, Pd, Pt or Au with oxygen or a halogen, the gap in r²SCAN+rVV10 was typically 30 to 50% narrower than HSE06's, which may itself be too wide.", "With spin–orbit coupling a gap in r²SCAN+rVV10 is usually too narrow, so it needn't be nearer the real one than the gap without."], "caution": "The crystal's structure or ground state is in some doubt; see the notes after the results.", "values": {"mean_charges_e": {"Pd": 0.21, "H": -0.01, "I": -0.02}, "charges_of_unlike_sites_e": {"I1": -0.07, "I2": -0.05, "I3": -0.01, "I4": 0.04}, "mean_basin_volumes_Å3": {"Pd": 20.9, "H": 6.4, "I": 43.2}}, "structure": {"cell": {"a": 7.764, "b": 7.893, "c": 7.867, "alpha": 86.49, "beta": 65.81, "gamma": 61.33}, "sites": [["Pd", "1a", 0, 0, 0], ["H", "2i", 0.4499, 0.2095, 0.266], ["I", "2i", 0.0343, 0.1335, 0.2754], ["I", "2i", 0.072, 0.2629, 0.8017], ["I", "2i", 0.4504, 0.4179, 0.2788], ["I", "2i", 0.4831, 0.892, 0.238]], "relaxed_in": "r²SCAN+rVV10", "starting_structure": "a calculated one from the Alexandria database"}, "ground_state": {"method": "r²SCAN+rVV10", "program": "our DFT code", "energy_above_hull_meV_per_atom": 37, "magnetic_order": "none"}, "notes_on_the_results": {"notes": ["The remaining notes are on the crystal's structure and ground state.", "The crystal's relaxation moved far from the starting structure."]}, "run_times": {"this_property": ["Our DFT code, r²SCAN+rVV10 single point with Bader charges (11 atoms, 120 k-points): 28 s on 16 vCPUs (Intel Xeon)."]}}